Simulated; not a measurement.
{"formula": "Ba2MgZn", "space_group": "Fm-3m", "property": "optical response and colour of a metal", "method": {"name": "r²SCAN", "program": "dft", "known_error": "In our tests on 21 metals, its reflectance near 633 nm missed the measured one by 4 percentage points in the median, but by 19 to 28 in copper, TiN and AuAl₂, and in an earlier test by 38 in VN."}, "notes": ["The spectrum is that of independent particles, without local fields or spin–orbit coupling. The free electrons' damping isn't calculated, but taken as 0.1 eV. The transitions between bands are smeared by 0.1 eV, and their lifetimes, which would smooth peaks and dips, are left out.", "A reflectance is a flat surface's at normal incidence, and the colour is that of its mirror reflection in daylight. They and ε are means over polarisations. The film is free-standing and has that mean ε, and the sunlight is AM1.5G. The sphere is far smaller than the wavelength, and a value for a range is a mean over photon energy. The dip is the lowest clear local minimum from 390 to 750 nm, and its place is only rough.", "The lowest plasmon is taken as the first energy at which ε₁ rises through zero with an ε₂ under 2, or under 5 if that zero is sharp. The strongest peak of energy loss can lie far higher."], "caution": "The crystal's structure or ground state is in some doubt; see the notes after the results.", "structure": {"cell": {"a": 8.47}, "sites": [["Ba", "8c", 0.25, 0.25, 0.25], ["Mg", "4a", 0, 0, 0], ["Zn", "4b", 0.5, 0.5, 0.5]], "relaxed_in": "r²SCAN", "starting_structure": "a calculated one from the Alexandria database"}, "values": {"unscreened_plasma_energy_of_free_electrons_eV": 4.25, "lowest_plasmon_eV": 7.93, "interband_onset_eV": null, "reflectance_percent": {"450 nm": 51, "550 nm": 63, "633 nm": 52, "650 nm": 50}, "permittivity_at_633_nm": {"ε1": -2.4, "ε2": 14}, "dip_in_reflectance": {"wavelength_nm": 700, "reflectance_percent": 47}, "interband_ε2": {"0.5 eV": 32, "0.75 eV": 32, "1 eV": 24, "1.25 eV": 12, "1.5 eV": 9.0, "2 eV": 14, "3 eV": 6.8, "5 eV": 1.7}, "plasmonic_quality_−ε1/ε2_at_633_nm": 0.16, "colour_CIELAB": {"L*": 82, "a*": -10, "b*": 8, "C*": 13}, "sunlight_absorbed_by_an_opaque_piece_percent": 39, "daylight_through_a_10_nm_film_percent": 35, "absorption_of_a_small_sphere_in_water_um2_per_um3": {"400 to 700 nm": 32, "700 to 1350 nm": 9.8}, "mean_interband_ε2_from_800_to_2500_nm": 22}, "ground_state": {"method": "r²SCAN", "program": "dft", "energy_above_hull_meV_per_atom": 73, "magnetic_order": "none"}, "notes_on_the_results": {"notes": ["With the transitions between bands, the lowest plasmon lies at 7.93 eV, where the mean ε₁ rises through zero and ε₂, with the free electrons' part, is 0.56.", "Up to 8 eV, the mean ε₂ of the transitions between bands has local peaks of 15 at 2.0 eV, 6.0 at 3.6 eV and 2.0 at 5.9 eV. It is already over 1 at 0.3 eV, the lowest energy that is looked at, so no onset is given. A clear window, in which it stays under 1 just above the plasmon, is looked for only where the plasmon lies under 5 eV.", "Between 0.5 and 5 eV, a small sphere of it in water absorbs with its most prominent peak at 3.20 eV, where its cross-section for each volume is 88 μm² per μm³ and ε is −3.1 + 3.8i. By 5 eV that cross-section has risen further, to 221. The sphere's plasmon needs ε₁ near −3.5 and a small ε₂.", "The remaining notes are on the crystal's structure and ground state.", "Another structure of this formula, one from Alexandria in space group P4/mmm, lies 37 meV per atom below the crystal."]}, "run_times": {"this_property": ["r²SCAN single point with independent-particle optics (4 atoms, 432 k-points, 73 bands, k·p interpolation between the k-points): 34 s on 4 vCPUs (Intel Xeon)."]}}